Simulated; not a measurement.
{"formula": "CrPd6Te2", "space_group": "I4mm", "property": "altermagnetism and spin splitting", "method": {"name": "r²SCAN", "program": "dft", "known_error": "Its classing of a given order agreed with a second analysis for all 137 antiferromagnets in our tests, so it is as sure as the calculated order and structure."}, "notes": ["In the calculated order, spins are opposed in all of the Cr–Cr pairs at 4.02 Å and in none at 5.68 Å. The real crystal's pattern can be another.", "The values leave out spin–orbit coupling.", "The remaining notes are on the crystal's structure and ground state.", "r²SCAN can give a metal moments that are too large, or that the real one lacks, and can choose the wrong order."], "values": {"is_altermagnet": false, "largest_spin_moment_within_a_sphere_μB": 3.44}, "structure": {"cell": {"a": 4.017, "c": 20.462}, "sites": [["Cr", "2a", 0, 0, 0], ["Pd", "2a", 0, 0, 0.196], ["Pd", "2a", 0, 0, 0.4982], ["Pd", "4b", 0, 0.5, 0.0906], ["Pd", "4b", 0, 0.5, 0.4061], ["Te", "2a", 0, 0, 0.3239], ["Te", "2a", 0, 0, 0.681]], "relaxed_in": "r²SCAN", "starting_structure": "a calculated one, made by putting other elements into a structure from the Materials Project or the Crystallography Open Database and relaxing it with the learned potential PET-OMat"}, "ground_state": {"method": "r²SCAN", "program": "dft", "energy_above_hull_meV_per_atom": 25, "magnetic_order": "antiferromagnetic"}, "notes_on_the_results": {"notes": ["It isn't an altermagnet, since a translation takes one spin's atoms to the other's, which makes the two spins' bands the same at every k-point. None of the orders that were searched is one."]}}